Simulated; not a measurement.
{"formula": "BaSnTeO6", "space_group": "P-31c", "property": "relaxed structure and formation energy", "method": {"name": "r²SCAN", "program": "our DFT code", "known_error": "On oxides and halides in our tests, it missed measured formation enthalpies by 0.07 eV per atom and volumes by 1% on average. Its competing phases and elements may have used any of our builds. Put on one zero, their energies agreed within 0.13 meV per atom in nine of ten, but about one magnetic run in fifty ended in another state."}, "notes": ["A learned potential took the relaxation's first steps, and DFT finished it. No distortion of lower symmetry was looked for, except any that an order of spins or orbitals brings, so the crystal may be unstable against one.", "The values with spin–orbit coupling rest on a further run, with no atom moved. All the others leave it out. In our tests on six compounds, our DFT code and VASP differed by 0.01 eV per atom on average in the coupling's effect on the formation energy.", "The hull is built from a list of measured and predicted phases of these elements, in the same method. Most of those were relaxed by a learned potential and then loosely by DFT, which in a few left the potential's cell as it was.", "The formation energy is relative to bcc Ba, grey Sn, trigonal Te and O₂ molecules.", "The gap in r²SCAN is typically 20 to 30% too narrow, by our tests."], "structure": {"cell": {"a": 5.353, "c": 11.553}, "sites": [["Ba", "2b", 0, 0, 0], ["Sn", "2c", "1/3", "2/3", 0.25], ["Te", "2d", "2/3", "1/3", 0.25], ["O", "12i", 0.0185, 0.3924, 0.6536]], "relaxed_in": "r²SCAN", "before_relaxation": {"source": "a calculated one from the Alexandria database", "space_group": "P-31c", "cell": {"a": 5.426, "c": 11.667}, "sites": [["Ba", "2b", 0, 0, 0], ["Sn", "2c", "1/3", "2/3", 0.25], ["Te", "2d", "2/3", "1/3", 0.25], ["O", "12i", 0.0186, 0.3933, 0.6528]]}}, "values": {"formation_energy_eV_per_atom": -1.955, "energy_above_hull_meV_per_atom": 0, "cohesive_energy_eV_per_atom": 4.69, "band_gap_eV": 3.54, "gap_is_direct": false, "least_direct_gap_eV": 3.6, "density_g_per_cm3": 5.56, "volume_Å3_per_atom": 15.93, "magnetic_order": "none", "formation_energy_with_spin_orbit_eV_per_atom": -1.945, "band_gap_with_spin_orbit_eV": 3.55, "least_direct_gap_with_spin_orbit_eV": 3.58, "dimensions_of_bonding": 3, "is_polar": false, "nearest_neighbours_Å": {"Te–O": 1.94, "Sn–O": 2.07, "Ba–O": 2.71}, "neighbours": {"Ba": "6 O at 2.71 Å [BaO₆ octahedron, angles 82 to 98°]", "Sn": "6 O at 2.07 Å [SnO₆ octahedron, angles 76 to 98°]", "Te": "6 O at 1.94 Å [TeO₆ octahedron, angles 82 to 98°]", "O": "1 Te at 1.94 Å, 1 Sn at 2.07 Å (Te–O–Sn 101°) and 1 Ba at 2.71 Å"}, "lowest_mixture_of_other_formulas": [{"formula": "BaTeO4", "space_group": "Pbcn", "share_of_atoms": 0.667, "formation_energy_eV_per_atom": -1.948, "structure_is_from": "the Materials Project"}, {"formula": "SnO2", "space_group": "P4_2/mnm", "share_of_atoms": 0.333, "formation_energy_eV_per_atom": -1.869, "structure_is_from": "the Materials Project"}], "energy_above_that_mixture_meV_per_atom": -33}, "notes_on_the_results": {"notes": ["Through its 6 O, Ba shares corners with 6 Sn and 6 Te. Through its 6 O, Sn shares edges with 3 Te, and corners with 6 Ba. Through its 6 O, Te shares edges with 3 Sn, and corners with 6 Ba.", "Another structure of this formula, one from OQMD in space group P312, lies 1 meV per atom above the crystal, which counts as a tie, and has nearly the same volume.", "No moments survive from a start with parallel spins.", "The band gap is indirect, from a point near k = (0.66, −0.32, 0.39) to Γ. The least direct gap lies at Γ. Here k is in the reciprocal axes of the conventional cell."]}, "run_times": {"relaxation_and_ground_state": ["The learned potential PET-MAD, first guess at the structure, which DFT may not use (18 atoms): 17 s on 4 vCPUs (Intel Xeon).", "Our DFT code, r²SCAN single point, 3 runs (18 atoms): from 7 s (32 k-points) to 22 s (196 k-points) on 4 vCPUs (AMD EPYC), summing to 42 s.", "Our DFT code, r²SCAN relaxation (18 atoms, 48 k-points, 5 steps): 15 s on 4 vCPUs (AMD EPYC).", "Our DFT code, r²SCAN single point with band energies, 2 runs (18 atoms, 48 k-points): 14 s (bands at 36 k-points) and 14 s (bands at 15 k-points) on 4 vCPUs (AMD EPYC).", "Our DFT code, r²SCAN+SOC single point with band energies (18 atoms, 32 k-points, bands at 10 k-points): 10 s on 16 vCPUs (AMD EPYC).", "Together these used 9.5 vCPU-minutes."]}}